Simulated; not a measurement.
{"step": "MoF6* + Si* → MoF5* + SiF*", "covered_by": "Si*, 6 in the cell, or 5.4 a nm²", "face": "Mo(321)", "about": "Part of a network of reactions for the thermal atomic layer deposition of Mo on itself. The slab was cut from the crystal at rev-vdW-DF2's lattice (a = 3.149 Å), and is 8.2 Å thick, with its lowest 45% of atoms held. It has narrow (110) terraces, between close-packed steps. In rev-vdW-DF2's tests of this slab with Cl, CO and an adatom, a finer k-mesh than the energies' moved an energy of adsorption by up to 0.02 eV (0.9%), a wider cell (where the site was the same) by 0.010 eV (0.5%), and more held layers by 0.007 eV (0.4%), where the percentages are of those energies' mean size.", "method": "Plane-wave PAW DFT in our DFT code. rev-vdW-DF2 made the structures and vibrations, from starts that learned potentials proposed, and r²SCAN+rVV10, optB88-vdW and RPBE are single points on those structures. optB88-vdW is close kin to rev-vdW-DF2, so their agreement shows little. RPBE has no dispersion, so it binds large fragments too weakly, to the slab and to each other. A star marks what is adsorbed. Energies are electronic, with no zero-point energy unless they say so. PET-MAD ran with D3 dispersion. The slab is Mo66, with its lowest 30 atoms held, in a cell of 1.11 nm² by 27.5 Å, with a dipole correction. Its k-mesh is 2×2 shifted for structures and 3×3 for energies, which are extrapolated from a Gaussian smearing of 0.2 eV. Each energy had a search for lower electronic states. rev-vdW-DF2's also tested for a magnet, and the other methods have spin only where it found one. In a bond or a structure the slab's atoms are marked (s) and the layer's (l), and z is from the slab's highest atom under the layer alone. Atoms count as bonded within 1.22 times the sum of their covalent radii plus 0.1 Å, and hollows of different stacking aren't told apart. Wavenumbers are with the slab held still, so by the reduced mass the stretch of a bond to one of its atoms is too low, by up to about half where that atom is much the lighter. The layer is held still too, so the stretch of a heavy atom's bond to one of its light atoms can be several times too low. The layer serves as the surface. Its atoms stay near their places in the lowest arrangement found in which all touch the slab, and none of the slab's moves by over about 1.8 Å. Each energy is taken against that layer alone. Whatever the equation names is added to the whole layer. Whether such a layer would form, or last at a process's temperature, isn't tested here. Each reactant and product is at its lowest found, in a cell of its own with the whole layer. But MoF6* was sought by landing the free molecule, so a lower form may lie behind a barrier. A path may pass through such a form, and the values still count from the given one.", "the_layer_alone_in_rev-vdW-DF2": {"copies_by_their_bonds": {"Si to 6 Mo": 6}, "contacts_of_bonding_length_between_copies": {"Si–Si": 6}}, "search": "The learned potential PET-MAD began 18 scans and 40 guesses with the bonds half made, and refined the lowest. DFT tried 2 of its lowest paths, and a lower one may exist. Moves between sites are taken to be faster than the step.", "known_errors": ["Against 15 barriers of small molecules on Ru, Rh, Ir and NiAl, derived from measurements (three are those of functionals that match molecular beams, one of them RPBE), the mean absolute error was 0.41 eV (46% of the mean size) in rev-vdW-DF2, 0.50 (55%) in r²SCAN+rVV10, 0.35 (39%) in optB88-vdW and 0.16 (18%) in RPBE. On average rev-vdW-DF2 put the 7 from the gas 0.56 eV (77%) too low, the 5 splittings on the surface 0.29 eV (31%) too low and the 3 recombinations 0.28 eV (22%) too high. In rev-vdW-DF2, 29 differences between them of over 0.2 eV (0.87 on average) were 58% off, and 86% had the right sign. So rev-vdW-DF2 missed our pass mark (0.2 eV and 25%, with differences under 50% off and 85% right in sign). RPBE met it. Trends between faces are barely tested. No measured case had a halogen, a precursor or a large ligand, or was on Mo or a silicide.", "In all 26 whole reactions that were checked against tabulated enthalpies (of metal halides, carbonyls and RuO₄), all four methods put the way from the gaseous precursor to the film too far uphill, by a mean 1.6 to 1.9 eV a molecule (47% to 57% of the mean size). Their spread doesn't show this error, and how it's shared among the steps is unknown.", "That check is of clean faces. Among spectators only two values were checked, water's binding among O on Ru and CO's barrier to burning among O on Rh (with 0.44 of a layer, against the measured 0.5), and the mean absolute error was 0.18 eV (20% of the mean size) in rev-vdW-DF2, 0.33 (37%) in r²SCAN+rVV10, 0.18 (21%) in optB88-vdW and 0.27 (30%) in RPBE. These are too few for a pass.", "A lower arrangement may exist. A fragment that is no step's reactant has seldom had such a start.", "Of 161 random states and tops on covered faces, a search twice as long from another seed found one lower by over 0.1 eV for 29 (18%), by 1.12 eV at most, and only a higher one for 25. It found one for 1 of the 2 that had none.", "In 14 random cases with no spin in the narrower cells, VASP's r²SCAN+rVV10 gave the saddles' heights over their two ends within 0.008 eV of this program's on average (1.0% of their mean size), and 0.04 eV at worst."], "outcome": "The top is a saddle that was converged on DFT's forces, with a negative curvature along its mode. DFT relaxations from its two sides gave the structures before and after it. Those could stop at 0.05 eV/Å, so either may be a shelf and no true minimum. It's the highest point of a path of several stages, not all of which DFT followed.", "top_above_the_reactants_eV": {"covered": {"rev-vdW-DF2": 0.53, "r²SCAN+rVV10": 0.54, "optB88-vdW": 0.53, "RPBE": 0.58, "range": "0.05 eV, 9% of their mean size (0.01 eV without RPBE)"}}, "rates": {"about": "By transition-state theory, at kT/h over the highest in free energy of the top and the two sides, with no tunnelling, diffusion or count of equivalent paths. Where two fragments meet, a constant is per site, and is to be multiplied by both coverages. The adsorbate's atoms vibrate harmonically on a rigid slab, with imaginary modes and those under 50 cm⁻¹ raised to that, which understates the entropy of what is loosely bound. They leave out the layer's own vibrations and the entropy of its arrangements. The products apart have no energy here, so no rise to them is counted.", "°C": [200, 300, 400], "forward": {"rev-vdW-DF2_zero_point_change_to_the_top_eV": -0.02, "rev-vdW-DF2_prefactor_over_the_top_at_300_°C_per_s": "5.5e+12", "log10_rate_constant_per_s": {"rev-vdW-DF2": [7.3, 8.2, 8.9], "r²SCAN+rVV10": [7.2, 8.2, 8.9], "optB88-vdW": [7.3, 8.3, 9.0], "RPBE": [6.8, 7.9, 8.6], "range": [0.5, 0.4, 0.4], "range_without_RPBE": [0.1, 0.1, 0.1]}}}, "in_rev-vdW-DF2": {"apart": {"MoF6*": "F to 1 Si; F to 1 Mo (×2)", "Si*": "Si to 4 Mo and 1 Si"}, "along_the_path": {"before": {"eV_against_the_top_on_the_structures_mesh": -0.04, "parting_Mo1–F2_Å": 1.87, "forming_F2–Si8_Å": 2.75, "bonded": "F to 2 Mo; F to 1 Si; Si to 4 Mo and 1 Si"}, "top": {"eV_against_the_top_on_the_structures_mesh": 0.0, "parting_Mo1–F2_Å": 1.94, "forming_F2–Si8_Å": 2.26, "bonded": "F to 2 Mo; F to 1 Si; Si to 4 Mo and 1 Si"}, "after": {"eV_against_the_top_on_the_structures_mesh": -0.38, "parting_Mo1–F2_Å": 2.29, "forming_F2–Si8_Å": 1.69, "bonded": "F to 2 Mo; F to 1 Si; Si to 4 Mo and 1 Si"}}, "at_the_top": {"bonds_to_the_slab_Å": {"F3–Mo(s)": [2.27, 2.31], "F4–Si(l)": [1.74], "Si8–Mo(s)": [2.46, 2.53, 2.72, 3.05], "Si8–Si(l)": [2.53]}, "own_bonds_Å": {"Mo1–F2": 1.94, "Mo1–F3": 2.19, "Mo1–F4": 2.26, "Mo1–F5": 1.86, "Mo1–F6": 1.86, "Mo1–F7": 1.86, "F2–Si8": 2.26}, "bader_charge_e": -1.53, "bader_charges_e": {"Mo1": 2.48, "F2": -0.68, "F3": -0.75, "F4": -0.86, "F5": -0.57, "F6": -0.61, "F7": -0.57, "Si8": 0.03}, "work_function_eV": {"the_layer_alone": 4.76, "with_it": 5.71}, "moment_of_the_cell_μB": 1.76, "wavenumbers_cm-1": "99i 53 59 61 83 90 111 130 144 162 167 204 213 219 228 241 248 275 328 406 450 617 620 680", "structure_Å": "Mo1 0.00 0.00 3.55; F2 1.60 -1.04 3.18; F3 0.79 1.12 1.84; F4 -0.85 -1.81 2.48; F5 0.77 1.35 4.56; F6 -1.58 0.78 2.95; F7 -0.55 -0.92 5.07; Si8 2.40 -2.17 1.40; Mo(s) 2.15 0.58 0.11; Mo(s) 0.23 2.50 0.07; Si(l) -1.04 -2.36 0.84; Mo(s) 1.10 -1.77 -0.73; Mo(s) 3.21 -3.68 -0.71; Mo(s) 4.21 -1.20 0.06; Si(l) 0.97 -4.17 0.79"}}, "notes": ["The equation's Si* is a further atom on the whole layer, which is often bound more weakly than the layer's own, and its coverage isn't the layer's. Handing the same piece to the layer's own atoms is another step, the plain splitting.", "MoF6* is taken as it lands from the gas, with no full bond from its Mo to the slab. A form with one may be much lower, and may be the one in which it lands on another face.", "The clean face's top is no saddle.", "The two faces' tops are bound in unlike ways, so their difference includes a change of path."], "doubts": ["Some of these results are doubtful; see the notes after them."], "notes_on_the_results": {"doubts": ["Past the top the new bond has formed, but the products are still joined. DFT didn't follow the rest of the way, so the barrier may be too low."]}, "run_times": ["a search for a fragment's layers with the learned potential PET-MAD (92 atoms): 1,812 s on 16 vCPUs (AMD EPYC).", "anneals by molecular dynamics, and relaxations with a learned potential, and not DFT (72 atoms): 118 s on one shared H100.", "relaxations with a learned potential, and not DFT (72 atoms): 1 s on one shared H100.", "rev-vdW-DF2 relaxation of a slab in our DFT code, 3 runs (72 atoms): 75 to 104 s each on 16 vCPUs (AMD EPYC, Intel Xeon).", "rev-vdW-DF2 single point on a slab in our DFT code, with a search for lower electronic states, 4 runs (72 to 80 atoms): 68 to 724 s each on 16 vCPUs (AMD EPYC, Intel Xeon).", "a search for a fragment's poses with the learned potential PET-MAD (79 atoms): 1,010 s on 16 vCPUs (Intel Xeon).", "a search for a step's saddles with the learned potential PET-MAD (80 atoms): 1,713 s on 16 vCPUs (AMD EPYC).", "rev-vdW-DF2 search for a saddle and its ends in our DFT code, with the learned potential PET-MAD choosing the steps (80 atoms): 30,533 s on 16 vCPUs (Intel Xeon).", "r²SCAN+rVV10 single point on a slab in our DFT code, with a search for lower electronic states, 2 runs (72 to 80 atoms): 173 to 4,664 s each on 16 vCPUs (AMD EPYC, Intel Xeon).", "optB88-vdW single point on a slab in our DFT code, with a search for lower electronic states, 2 runs (72 to 80 atoms): 57 to 550 s each on 16 vCPUs (AMD EPYC, Intel Xeon).", "RPBE single point on a slab in our DFT code, with a search for lower electronic states, 2 runs (72 to 80 atoms): 47 to 567 s each on 16 vCPUs (AMD EPYC, Intel Xeon).", "rev-vdW-DF2 force constants of an adsorbate by finite differences in our DFT code, 2 runs (80 atoms): 661 to 1,096 s each on 16 vCPUs (AMD EPYC, Intel Xeon)."]}